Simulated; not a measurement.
{"formula": "Rb3SbAt", "space_group": "C2/m", "property": "electric field gradients and quadrupole couplings", "method": {"name": "r²SCAN+rVV10", "program": "dft", "known_error": "In our tests on 74 crystals, 83 quadrupole couplings of various elements lay typically 10% from the measured ones, and within 25% four times in five, though small ones can be far off."}, "notes": ["The gradients are for atoms at rest. Vzz is the tensor's principal value of largest size. A coupling is the size of eQVzz/h, for the isotope's tabulated quadrupole moment Q (Stone, IAEA, INDC(NDS)-0833, 2021). A site's number counts its element's sites in the structure's order.", "Spin–orbit coupling is left out, which can move the gradients at and beside Sb and At. In our tests it moved some heavy elements' by next to nothing, and Bi's in Bi₂Se₃ by over half.", "We haven't compared a gradient at At with measurement, so the known error doesn't cover it.", "The remaining notes are on the crystal's structure and ground state.", "Nearly all the compounds of At from which the hull is built are copies of like elements' compounds, so a missing competing phase is likelier than usual.", "Spin–orbit coupling, left out unless a result names it, is strong in At. In our r²SCAN tests it raised four astatides' formation energies by 0.2 eV per At atom, lowered KAtF₄'s by as much, and narrowed the astatides' gaps by up to 0.9 eV.", "The ground state's two gaps alone don't show whether spin–orbit coupling has inverted the bands.", "With spin–orbit coupling a gap in r²SCAN+rVV10 is usually too narrow, unless the bands are inverted, so it needn't be nearer the real one than the gap without."], "caution": "Some of these results are doubtful; see the notes after them.", "values": {"sites": {"Rb1": {"Vzz_1e21_V_per_m2": -4.12, "asymmetry": 0.27, "isotope": "87Rb", "quadrupole_coupling_size_MHz": 13.3, "highest_NQR_line_MHz": 6.73}, "Rb2": {"Vzz_1e21_V_per_m2": -2.07, "asymmetry": 0.93, "isotope": "87Rb", "quadrupole_coupling_size_MHz": 6.67, "highest_NQR_line_MHz": 3.79}, "Rb3": {"Vzz_1e21_V_per_m2": 4.11, "asymmetry": 0.3, "isotope": "87Rb", "quadrupole_coupling_size_MHz": 13.3, "highest_NQR_line_MHz": 6.73}, "Sb": {"Vzz_1e21_V_per_m2": 43.9, "asymmetry": 0.04, "Vzz_axis": "towards a neighbouring Sb", "isotope": "121Sb", "quadrupole_coupling_size_MHz": 576, "highest_NQR_line_MHz": 173}, "At": {"Vzz_1e21_V_per_m2": 6.82, "asymmetry": 0.84}}}, "structure": {"cell": {"a": 12.025, "b": 5.981, "c": 14.064, "beta": 108.15}, "sites": [["Rb", "4i", 0.1015, 0, 0.3577], ["Rb", "4i", 0.3114, 0, 0.1657], ["Rb", "4i", 0.3609, 0, 0.9121], ["Sb", "4i", 0.043, 0, 0.9133], ["At", "4i", 0.2045, 0, 0.6379]], "relaxed_in": "r²SCAN+rVV10", "starting_structure": "a guess, made by putting other elements into another crystal's structure, with its cell estimated from like compounds, by learned potentials and a fit to DFT's volumes"}, "ground_state": {"method": "r²SCAN+rVV10", "program": "dft", "energy_above_hull_meV_per_atom": 23, "magnetic_order": "none"}, "notes_on_the_results": {"notes": ["By Löwdin's projections, Sb's p orbital along the axis of Vzz holds 1.03 electrons, and the two across it 1.70 each on average. These counts move charge from anions to cations, so they compare only between sites with like neighbours, and to about 0.03 electron. In our tests such counts followed large changes of a gradient, but not always those of about 10%.", "Where the asymmetry is near 1, Vzz's sign and axis say little.", "The remaining notes are on the crystal's structure and ground state.", "In r²SCAN+rVV10, a gap as narrow as this crystal's is often half the real one, or less."]}, "run_times": {"this_property": ["r²SCAN+rVV10 single point with electric field gradients (10 atoms, 100 k-points): 26 s on 16 vCPUs (Intel Xeon).", "r²SCAN+rVV10 single point (10 atoms, 100 k-points): 43 s on 16 vCPUs (Intel Xeon).", "Together these used 18 vCPU-minutes."]}}